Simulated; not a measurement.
{"material": "amorphous SiO₂/largely crystalline HfO₂ with an oxide layer of 50% W and 50% Yb, at 10.9×10¹⁴ cations/cm²", "family": "thinner and thicker dipole layers between amorphous silica and largely crystalline hafnia", "design": {"dopant": "Yb", "codopant": "W", "share": 50, "cations": 12}, "added_cations_1e14_per_cm2": {"W": 5.44, "Yb": 5.44}, "method": "Learned potentials made this structure. NEP89 quenched the two films, and PET-MAD relaxed them, and then, with every mass set to 25 u, melted the middle of the stack at 5000 K, held it at 3200 K for 4.5 ps, cooled it to 1400 K in 9 ps and then to 100 K, and relaxed it. r²SCAN in VASP at 420 eV (PAW, Γ point, dipole correction) then relaxed it for up to 12 steps, towards 0.12 eV/Å. Atoms tagged 0 stayed where the potentials put them, and those tagged 2 moved as one body. A threshold shift is the vacuum step of a blank, which is the same stack with a layer of HfO₂, less this stack's. The learned potential is poor for open 4f shells, so it melted Lu in place of Yb, and only the DFT relaxation tells the two apart. There Yb is trivalent, with its 4f electrons held in the core, so their levels are left out of the gap. Our DFT code has no PAW file of Eu, Gd or Yb with 4f in the core, so VASP calculated these cells. The undoped ones are our DFT code's. The blank's layer has as many cations as this one. What HSE06 adds to the blank is taken from a blank with eight. No cell was tested for whether bonds still join the silica to the hafnia.", "check_against_measurements": "At this dose the method failed its check. With La, Al and Y, mean shifts from the blank were 0.37 V off, where predicting no shift gives 0.29, though the three came out in the measured order. From the stack with no layer, which wasn't the check's zero, they were 0.20 V off. The measured values were interpolated or scaled from other doses, and the other elements and quantities are unchecked at this one. No measured shift was compared for W. No measured shift was compared for Yb.", "limits": "There is no silicon channel, gate metal or fixed charge, and the layer was put at the interface by hand. The potentials have no explicit long-range electrostatics. PET-MAD's energies favour large dipoles more than r²SCAN's do, so it probably exaggerates differences between layers. The slab's free faces can set its gap. The melt's height is fixed by an assumed volume for each oxide, which the added thickness mostly repeats.", "note": "This is one small glass. Its step scatters from glass to glass by 0.6 to 1.2 V, depending on the layer, so only the mean of many is a prediction. A state's shares are of its weight inside VASP's PAW spheres, and another division would give other shares.", "zero_of_the_shifts": "The blank only adds HfO₂ to HfO₂, which should shift nothing, yet its vacuum step lies 0.41 ± 0.05 V from that of the stack with no layer, for an unknown cause. So the zero of these shifts is unsure by about that much, and those from the blank were mostly more negative than the measured ones. This layer's mean shift is negative from the blank and positive from the stack with no layer, so the calculation doesn't show which way it moves a threshold.", "threshold_shift_of_all_cells_V": {"mean": -0.281, "standard_error": 0.092, "cells": 128, "mean_from_the_stack_with_no_layer": 0.129}, "r2SCAN": {"vacuum_step_hafnia_less_silica_eV": -0.248, "slab_gap_eV": 3.411, "highest_filled_state_shares": {"Si": 0.0, "O": 0.9, "Hf": 0.07, "Yb": 0.02, "W": 0.01}, "lowest_empty_state_shares": {"Si": 0.0, "O": 0.2, "Hf": 0.12, "Yb": 0.01, "W": 0.67}, "threshold_shift_V": -1.723, "largest_force_left_eV_per_angstrom": 0.097, "dopants": {"W": {"effective_coordination_number": 4.25, "oxygen_bond_angstrom": 1.832, "share_of_its_oxygens_on_Si": 0.04, "share_of_its_oxygens_on_Hf": 0.41}, "Yb": {"effective_coordination_number": 5.29, "oxygen_bond_angstrom": 2.199, "share_of_its_oxygens_on_Si": 0.26, "share_of_its_oxygens_on_Hf": 0.33}}, "Si_O_Si_bridges": 45, "oxygens_on_one_Si": 6, "O_O_bonds": 0}, "structure_from_the_learned_potentials": {"cell_angstrom": [10.5, 10.5, 32.0], "elements": "Si O Si O O Si Si O Si O O O O Si O Si O O O O Si O Si O O Si Si Si O O O O Si O O Si O O O Si O O O Si O Si O O O O O O O Si Si O O O O O O O Si Si Si O Si O O Si O O O Hf O O O Hf Hf O Hf O O O O O O O O O O Hf O O O Hf O O O Hf O O O O O Hf O O O Hf O Hf O Hf Hf O Hf O O O O O Hf Hf O Hf Hf O O O Hf O Hf Hf O O Hf O O O Hf O Hf Hf O O O Yb O W O O W O Yb O O O O Yb O W Yb O O Yb W O O O O O Yb O O W O O W O O O O", "tags": "000011000110111111111010000111101010110101001101010011001110000000001100122111212212122122211111112122112221221221221211122211112212211221222111111111111111111111111111111111111111111", "positions_angstrom": [[4.75, 7.036, 8.837], [2.42, 5.132, 6.091], [0.911, 1.338, 6.356], [9.968, 1.146, 5.587], [7.481, 9.932, 11.395], [7.177, 5.519, 9.438], [4.015, 5.354, 6.468], [6.361, 6.863, 9.047], [9.177, 10.267, 6.02], [10.06, 7.507, 9.761], [5.424, 0.865, 12.411], [8.077, 5.046, 8.189], [8.956, 1.339, 12.486], [3.774, 0.643, 12.67], [6.184, 4.486, 10.144], [0.374, 8.043, 12.612], [2.617, 4.173, 10.629], [10.188, 6.565, 12.124], [4.671, 3.809, 12.209], [1.898, 8.948, 9.685], [1.638, 4.788, 9.542], [4.184, 5.686, 8.077], [2.919, 8.584, 10.917], [8.884, 2.545, 8.301], [4.571, 6.675, 5.68], [6.017, 2.934, 6.443], [1.333, 4.062, 6.684], [6.205, 0.526, 11.07], [1.868, 7.894, 11.988], [6.984, 1.519, 10.015], [3.448, 9.86, 11.696], [9.097, 10.41, 7.66], [8.524, 2.835, 13.059], [2.568, 8.235, 5.7], [2.218, 4.376, 13.188], [8.727, 3.839, 7.328], [9.947, 9.312, 12.087], [5.029, 0.271, 9.897], [7.56, 3.459, 6.239], [9.799, 6.14, 10.604], [10.188, 4.301, 6.691], [2.951, 1.948, 12.12], [1.618, 2.688, 5.85], [0.97, 7.788, 9.052], [1.814, 6.38, 9.191], [9.076, 0.084, 11.492], [4.386, 8.223, 7.776], [7.291, 3.39, 12.186], [6.209, 0.022, 7.695], [9.682, 0.592, 10.075], [0.701, 8.116, 7.518], [10.209, 9.089, 5.499], [0.067, 4.818, 10.092], [3.074, 3.584, 12.104], [6.171, 10.5, 6.065], [0.667, 1.459, 7.955], [8.2, 6.044, 10.607], [0.299, 7.697, 14.16], [4.104, 7.586, 10.286], [5.818, 1.536, 5.604], [7.659, 10.104, 5.49], [1.819, 3.884, 8.206], [4.148, 8.184, 6.154], [5.887, 1.155, 8.805], [1.2, 8.951, 6.214], [4.926, 4.071, 6.051], [9.696, 1.158, 8.546], [5.078, 9.391, 5.564], [9.724, 3.84, 13.228], [6.091, 4.419, 11.81], [1.77, 10.483, 6.225], [5.759, 2.565, 8.014], [10.323, 10.133, 17.919], [4.33, 2.476, 26.086], [0.33, 9.48, 24.498], [9.552, 4.374, 22.319], [5.651, 6.272, 15.403], [5.262, 2.412, 22.346], [6.996, 7.726, 24.983], [1.295, 7.784, 22.916], [4.332, 5.975, 26.085], [3.187, 0.727, 26.508], [6.805, 0.734, 22.778], [5.629, 7.725, 26.456], [0.134, 10.368, 15.123], [0.332, 5.978, 24.498], [5.58, 9.479, 24.499], [6.675, 2.561, 20.802], [0.377, 4.226, 26.452], [8.106, 2.476, 24.694], [8.108, 5.976, 24.692], [5.739, 1.989, 18.944], [6.762, 7.687, 22.908], [5.155, 3.705, 18.134], [4.327, 7.981, 19.212], [4.614, 5.509, 18.488], [7.929, 7.871, 14.216], [1.477, 2.826, 20.762], [8.436, 4.226, 26.506], [5.425, 5.874, 22.318], [5.577, 2.477, 24.499], [3.188, 7.727, 26.507], [8.138, 7.922, 19.176], [1.524, 9.115, 20.657], [0.327, 2.475, 24.495], [9.582, 2.475, 26.082], [3.186, 4.227, 26.51], [4.129, 4.171, 22.468], [5.628, 4.225, 26.455], [9.584, 9.475, 26.086], [1.516, 4.123, 22.9], [9.581, 5.975, 26.083], [0.38, 0.727, 26.455], [2.941, 7.628, 20.537], [1.745, 4.226, 24.982], [2.858, 9.477, 24.696], [8.063, 0.731, 21.123], [5.58, 5.976, 24.498], [6.438, 6.23, 18.144], [6.469, 9.247, 20.872], [9.582, 0.76, 22.616], [8.438, 0.728, 26.51], [4.332, 9.477, 26.084], [6.995, 0.726, 24.984], [2.78, 4.425, 19.102], [0.478, 9.693, 22.368], [5.296, 9.497, 22.458], [9.758, 6.932, 21.217], [2.855, 2.477, 24.697], [2.859, 5.975, 24.696], [0.188, 2.471, 22.343], [5.628, 0.728, 26.457], [1.744, 0.726, 24.98], [0.49, 5.92, 22.428], [6.728, 4.195, 22.789], [8.107, 9.477, 24.702], [1.747, 7.726, 24.981], [1.543, 0.8, 22.837], [8.438, 7.724, 26.509], [0.379, 7.728, 26.454], [6.994, 4.226, 24.981], [6.992, 5.955, 20.994], [7.92, 7.757, 21.174], [8.083, 4.154, 21.013], [7.329, 2.456, 17.6], [2.044, 1.224, 16.795], [1.564, 7.106, 18.902], [3.887, 0.177, 16.207], [7.547, 7.97, 16.709], [1.715, 6.879, 17.054], [4.207, 7.785, 22.168], [3.391, 6.259, 17.053], [8.256, 6.237, 17.825], [9.266, 9.461, 21.044], [9.412, 8.578, 15.643], [3.492, 0.339, 14.187], [4.78, 0.429, 18.243], [4.307, 0.652, 22.251], [4.188, 2.683, 20.486], [0.535, 5.251, 13.919], [9.723, 2.159, 16.491], [0.328, 0.789, 16.618], [10.333, 8.477, 19.303], [8.113, 10.474, 16.055], [8.47, 5.352, 16.371], [6.107, 9.127, 18.566], [6.188, 7.875, 15.283], [5.747, 1.305, 15.765], [5.136, 8.904, 16.41], [9.984, 7.297, 17.423], [6.264, 5.884, 12.394], [1.882, 8.482, 16.391], [7.016, 7.749, 12.355], [2.046, 5.82, 21.151], [0.984, 5.66, 15.953], [7.463, 1.63, 16.035], [8.682, 5.057, 19.166], [4.429, 5.655, 20.507], [2.854, 3.991, 20.817], [5.554, 8.447, 13.647], [7.228, 0.492, 19.282], [7.863, 2.582, 14.536], [9.198, 2.402, 20.785]]}, "structure_after_r2SCAN": {"cell_angstrom": [10.5, 10.5, 32.0], "elements": "Si O Si O O Si Si O Si O O O O Si O Si O O O O Si O Si O O Si Si Si O O O O Si O O Si O O O Si O O O Si O Si O O O O O O O Si Si O O O O O O O Si Si Si O Si O O Si O O O Hf O O O Hf Hf O Hf O O O O O O O O O O Hf O O O Hf O O O Hf O O O O O Hf O O O Hf O Hf O Hf Hf O Hf O O O O O Hf Hf O Hf Hf O O O Hf O Hf Hf O O Hf O O O Hf O Hf Hf O O O Yb O W O O W O Yb O O O O Yb O W Yb O O Yb W O O O O O Yb O O W O O W O O O O", "tags": "000011000110111111111010000111101010110101001101010011001110000000001100122111212212122122211111112122112221221221221211122211112212211221222111111111111111111111111111111111111111111", "positions_angstrom": [[4.75, 7.036, 8.837], [2.42, 5.132, 6.091], [0.911, 1.338, 6.356], [9.968, 1.146, 5.587], [7.505, 9.888, 11.378], [7.181, 5.519, 9.451], [4.015, 5.354, 6.468], [6.361, 6.863, 9.047], [9.177, 10.267, 6.02], [10.069, 7.503, 9.769], [5.475, 0.82, 12.41], [8.077, 5.046, 8.189], [8.968, 1.295, 12.467], [3.836, 0.608, 12.726], [6.243, 4.458, 10.19], [0.393, 7.988, 12.652], [2.6, 4.119, 10.632], [10.17, 6.547, 12.133], [4.658, 3.863, 12.209], [1.904, 8.947, 9.692], [1.642, 4.776, 9.551], [4.184, 5.686, 8.077], [2.924, 8.578, 10.932], [8.884, 2.545, 8.301], [4.571, 6.675, 5.68], [6.017, 2.934, 6.443], [1.333, 4.062, 6.684], [6.233, 0.483, 11.058], [1.862, 7.868, 11.975], [7.01, 1.484, 10.001], [3.469, 9.827, 11.748], [9.097, 10.41, 7.66], [8.555, 2.782, 13.075], [2.568, 8.235, 5.7], [2.188, 4.324, 13.191], [8.727, 3.839, 7.328], [9.934, 9.249, 12.124], [5.026, 0.271, 9.896], [7.56, 3.459, 6.239], [9.808, 6.13, 10.608], [10.188, 4.301, 6.691], [3.008, 1.915, 12.178], [1.618, 2.688, 5.85], [0.97, 7.788, 9.052], [1.814, 6.373, 9.189], [9.098, 0.038, 11.487], [4.386, 8.223, 7.776], [7.227, 3.283, 12.306], [6.209, 0.022, 7.695], [9.702, 0.551, 10.064], [0.701, 8.116, 7.518], [10.209, 9.089, 5.499], [0.066, 4.813, 10.075], [3.078, 3.555, 12.117], [6.171, 10.5, 6.065], [0.667, 1.459, 7.955], [8.215, 6.054, 10.596], [0.38, 7.573, 14.186], [4.092, 7.574, 10.276], [5.818, 1.536, 5.604], [7.659, 10.104, 5.49], [1.819, 3.884, 8.206], [4.148, 8.184, 6.154], [5.887, 1.155, 8.805], [1.2, 8.951, 6.214], [4.926, 4.071, 6.051], [9.696, 1.158, 8.546], [5.078, 9.391, 5.564], [9.725, 3.842, 13.071], [6.124, 4.392, 11.864], [1.77, 10.483, 6.225], [5.759, 2.565, 8.014], [10.508, 9.838, 17.953], [4.563, 2.228, 26.174], [0.562, 9.231, 24.585], [9.804, 4.133, 22.413], [5.815, 6.126, 15.466], [5.517, 2.162, 22.457], [7.228, 7.477, 25.071], [1.524, 7.533, 23.013], [4.565, 5.726, 26.172], [3.419, 0.478, 26.595], [7.053, 0.475, 22.87], [5.862, 7.476, 26.543], [0.373, 10.166, 15.197], [0.564, 5.73, 24.585], [5.813, 9.23, 24.587], [6.932, 2.327, 20.919], [0.61, 3.977, 26.54], [8.338, 2.227, 24.782], [8.341, 5.728, 24.78], [5.999, 1.782, 19.068], [6.995, 7.468, 23.007], [5.399, 3.484, 18.261], [4.497, 7.733, 19.291], [4.797, 5.272, 18.572], [8.137, 7.714, 14.342], [1.727, 2.552, 20.88], [8.669, 3.978, 26.593], [5.642, 5.638, 22.411], [5.81, 2.229, 24.586], [3.421, 7.478, 26.594], [8.356, 7.661, 19.284], [1.724, 8.862, 20.77], [0.559, 2.226, 24.582], [9.814, 2.226, 26.17], [3.418, 3.978, 26.598], [4.378, 3.932, 22.569], [5.86, 3.977, 26.542], [9.817, 9.227, 26.173], [1.753, 3.885, 23.0], [9.814, 5.726, 26.17], [0.612, 0.479, 26.542], [3.141, 7.374, 20.636], [1.978, 3.978, 25.069], [3.091, 9.229, 24.783], [8.315, 0.517, 21.232], [5.813, 5.727, 24.586], [6.6, 6.026, 18.244], [6.644, 8.944, 20.938], [9.827, 0.527, 22.7], [8.671, 0.48, 26.597], [4.565, 9.228, 26.172], [7.228, 0.478, 25.072], [2.993, 4.166, 19.203], [0.7, 9.448, 22.472], [5.535, 9.235, 22.554], [9.967, 6.688, 21.338], [3.088, 2.229, 24.784], [3.092, 5.727, 24.783], [0.427, 2.235, 22.446], [5.861, 0.479, 26.544], [1.977, 0.477, 25.068], [0.722, 5.685, 22.524], [6.968, 3.945, 22.895], [8.34, 9.228, 24.789], [1.979, 7.478, 25.069], [1.77, 0.537, 22.938], [8.67, 7.475, 26.597], [0.612, 7.479, 26.541], [7.227, 3.978, 25.069], [7.214, 5.708, 21.129], [8.127, 7.518, 21.271], [8.317, 3.921, 21.143], [7.576, 2.217, 17.723], [2.292, 0.98, 16.936], [1.745, 6.86, 19.019], [4.183, 0.097, 16.268], [7.731, 7.798, 16.833], [1.833, 6.566, 17.155], [4.433, 7.538, 22.247], [3.519, 5.93, 17.137], [8.425, 6.002, 17.947], [9.466, 9.21, 21.164], [9.624, 8.4, 15.818], [3.629, 0.305, 14.257], [5.052, 0.254, 18.309], [4.574, 0.409, 22.36], [4.448, 2.429, 20.601], [0.516, 5.178, 13.971], [9.955, 1.94, 16.602], [0.567, 0.558, 16.716], [10.542, 8.23, 19.428], [8.327, 10.29, 16.066], [8.608, 5.149, 16.449], [6.289, 8.913, 18.684], [6.395, 7.731, 15.387], [6.002, 1.191, 15.784], [5.325, 8.777, 16.495], [10.159, 7.033, 17.556], [6.388, 5.852, 12.43], [1.958, 8.151, 16.431], [7.24, 7.677, 12.465], [2.274, 5.573, 21.262], [1.063, 5.394, 16.006], [7.728, 1.476, 16.108], [8.858, 4.79, 19.264], [4.657, 5.417, 20.595], [3.1, 3.734, 20.927], [5.785, 8.375, 13.751], [7.447, 0.249, 19.422], [8.135, 2.491, 14.627], [9.441, 2.176, 20.903]]}, "run_times": ["melt and quench of 2 cells with the learned potential PET-MAD, 64 runs (183 atoms): 2,363 to 5,221 s each on 4 vCPUs (AMD EPYC, Intel Xeon).", "r²SCAN relaxation in VASP, 128 runs (183 atoms): 1,918 to 6,652 s each on 16 vCPUs (AMD EPYC, Intel Xeon).", "HSE06 single point in VASP, 4 runs (183 atoms): 1,917 to 3,871 s each on 16 vCPUs (AMD EPYC)."]}